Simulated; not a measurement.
{"formula": "La2CuSe4", "space_group": "P2_1/m", "property": "plasma frequency and Fermi velocity", "method": {"name": "r²SCAN+rVV10", "program": "The DFT code and BoltzTraP2 26.3.1", "known_error": "In our tests on 28 metals, its plasma frequencies missed the measured ones by 13% in the median and were mostly too high, most of all in the magnets Fe and FeSn, at 1.7 and 2.6 times the measured."}, "notes": ["BoltzTraP2 interpolated the bands from 1248 irreducible k-points. The sums over the Fermi surface are at 300 K, without spin–orbit coupling. The plasma frequency is Drude's, unscreened. All electrons are taken to have one mean free path λ, which isn't calculated. Correlations that make electrons heavier are left out."], "caution": "Some of these results are doubtful; see the notes after them.", "values": {"plasma_frequency_eV": 3.09, "rms_fermi_velocity_1e5_m_per_s": 10.9, "resistivity_times_mean_free_path_1e-16_ohm_m2": 55.7, "lowest_plasma_frequency_eV": 0.08, "highest_plasma_frequency_eV": 5.35, "resistivity_times_mean_free_path_along_best_axis_1e-16_ohm_m2": 18.6, "resistivity_times_mean_free_path_along_worst_axis_1e-16_ohm_m2": null}, "structure": {"cell": {"a": 7.109, "b": 5.971, "c": 8.48, "beta": 107.3}, "sites": [["La", "2e", 0.2302, 0.25, 0.4306], ["La", "2e", 0.2404, 0.25, 0.9368], ["Cu", "2e", 0.7544, 0.25, 0.8126], ["Se", "2e", 0.9193, 0.25, 0.1017], ["Se", "2e", 0.9265, 0.25, 0.6101], ["Se", "4f", 0.4875, 0.5097, 0.7425]], "relaxed_in": "r²SCAN+rVV10", "starting_structure": "a calculated one from the Alexandria database"}, "ground_state": {"method": "r²SCAN+rVV10", "program": "dft", "energy_above_hull_meV_per_atom": 8, "magnetic_order": "none"}, "notes_on_the_results": {"notes": ["The plasma frequency is 5.35 eV along b, 0.13 at 9° from [10−1] and 0.08 at 19° from [101], with a root mean square of 3.09. On their own k-mesh, these sums have 0.076 states per eV and atom at the Fermi level.", "The resistivity times λ is 18.6 × 10⁻¹⁶ Ω m² along b, 30000 at 9° from [10−1] and 73000 at 19° from [101], with a harmonic mean of 55.7. A product of over 999 isn't given as a value, since it is only rough, and the k-mesh's noise can make it far too low.", "A plasma frequency under 0.2 eV may be mostly the k-mesh's noise.", "Its free electrons move almost only along one direction. Such a metal often opens a gap by a Peierls distortion, which needs a larger cell or less symmetry than the relaxation allows."]}, "run_times": {"this_property": ["r²SCAN+rVV10 single point with band energies, 8 runs (14 atoms, 150 k-points): from 18 s (bands at 63 k-points) to 61 s (bands at 176 k-points) on 16 vCPUs, summing to 6.0 min.", "BoltzTraP2, band interpolation and Boltzmann transport, 4 runs (14 atoms, 2 bands): from 2 s (63 irreducible k-points) to 6 s (1,248 irreducible k-points) on 4 vCPUs (Intel Xeon), summing to 12 s.", "Together these used 96 vCPU-minutes."]}}